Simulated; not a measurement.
{"formula": "Ba6PtTi5O18", "space_group": "P3m1", "property": "orbital make-up of the electronic states", "method": {"name": "r²SCAN, with Löwdin's projections of the states", "program": "our DFT code", "known_error": "In our tests on 61 crystals, our DFT code and VASP agreed within 0.05 eV on a centre and 1 point on a share nine times in ten, but another choice of orbitals often changes a share by 10 to 60% of itself, and typically moves a centre by 0.1 eV, or by 0.3 for an early metal's d and 0.7 for a metal's p."}, "notes": ["Our DFT code projects the states on free atoms' orbitals, made orthogonal by Löwdin's method, and our own script averages over energy, so counts and shares are approximate.", "A shell's centre is the mean energy of the middle 80% of its filled states, over all its element's atoms, and its marks are the means around their 10% and 90% points. Its count includes its share of the bonds, so a formally empty shell has one too.", "What a shell has below the lowest energy that is counted, as in the 2s bands of N, O and F, is left out, so its count can be short.", "Energies are from the valence-band top, and states are counted down to −12 eV, or −17 for Ba 5p. A shell may have gaps between its marks, so its centre is a mean and needn't be a level. Weight in a distant band can pull a mark far out, and the centre too.", "The shares of the highest filled and the lowest empty state are means over any states that are degenerate with them. Those within 0.3 eV can differ, since a flatter band nearby can outweigh that state.", "The rest of the states lies in shells that aren't named, such as most elements' outer s, or in no orbital, as between the atoms. Most metals' empty p shells aren't projected on, so their neighbours' counts and shares take in part of that weight.", "The empty d shell of Ba is projected on for the shares, and not for the counts.", "The d shell of Ba is wide enough to take in part of the neighbours' states, so its weight in the filled states can be too high.", "These states are calculated without spin–orbit coupling, which would split Ba 5p and Pt 5d.", "The remaining notes are on the crystal's structure and ground state.", "In our tests on compounds of Rh, Ir, Pd, Pt or Au with oxygen or a halogen, the gap in r²SCAN was typically 30 to 50% narrower than HSE06's, which may itself be too wide.", "With spin–orbit coupling a gap in r²SCAN is usually too narrow, so it needn't be nearer the real one than the gap without."], "values": {"filled_shells": {"Ba 5p": {"electrons_per_atom": 5.9, "centre_eV": -10.86, "lower_mark_eV": -11.2, "upper_mark_eV": -9.4}, "Pt 5d": {"electrons_per_atom": 7.6, "centre_eV": -3.75, "lower_mark_eV": -5.8, "upper_mark_eV": -0.2}, "Ti 3d": {"electrons_per_atom": 2.0, "centre_eV": -3.42, "lower_mark_eV": -4.7, "upper_mark_eV": -1.8}, "O 2p": {"electrons_per_atom": 5.1, "centre_eV": -2.54, "lower_mark_eV": -4.7, "upper_mark_eV": -0.9}}, "shares_within_0.3_eV_of_the_valence_band_top_percent": {"O 2p": 56, "Pt 5d": 37, "Ti 3d": 3, "Ba 5d": 2, "the rest": 2}, "shares_within_0.3_eV_of_the_conduction_band_bottom_percent": {"Ti 3d": 81, "O 2p": 11, "Pt 5d": 3, "Ba 5d": 3, "the rest": 2}, "shares_of_the_highest_filled_state_percent": {"O 2p": 58, "Pt 5d": 36, "Ba 5d": 2, "Ti 3d": 2, "the rest": 2}, "shares_of_the_lowest_empty_state_percent": {"Ti 3d": 83, "O 2p": 10, "Ba 5d": 5, "the rest": 2}}, "structure": {"cell": {"a": 5.732, "c": 14.091}, "sites": [["Ba", "1a", 0, 0, 0], ["Ba", "1a", 0, 0, 0.3074], ["Ba", "1b", "1/3", "2/3", 0.1535], ["Ba", "1b", "1/3", "2/3", 0.6533], ["Ba", "1c", "2/3", "1/3", 0.4965], ["Ba", "1c", "2/3", "1/3", 0.8077], ["Pt", "1a", 0, 0, 0.7487], ["Ti", "1a", 0, 0, 0.5526], ["Ti", "1b", "1/3", "2/3", 0.3987], ["Ti", "1b", "1/3", "2/3", 0.9012], ["Ti", "1c", "2/3", "1/3", 0.0541], ["Ti", "1c", "2/3", "1/3", 0.2448], ["O", "3d", 0.1664, 0.8336, 0.4882], ["O", "3d", 0.1707, 0.8293, 0.8313], ["O", "3d", 0.4973, 0.5027, 0.3281], ["O", "3d", 0.5, 0.5, 0.9908], ["O", "3d", 0.8161, 0.1839, 0.1596], ["O", "3d", 0.8487, 0.1513, 0.6566]], "relaxed_in": "r²SCAN", "starting_structure": "a calculated one from the Materials Project"}, "ground_state": {"method": "r²SCAN", "program": "our DFT code", "energy_above_hull_meV_per_atom": 0, "magnetic_order": "none"}, "notes_on_the_results": {"notes": ["The highest energy at which Ba 5p holds most of the states is −10.41 eV, and the next band begins 4.50 eV above that."]}, "run_times": {"this_property": ["Our DFT code, r²SCAN single point with density of states, 2 runs (30 atoms, 75 k-points, 484-point k-mesh for the density of states): 78 s to 1.7 min each on 16 vCPUs (AMD EPYC).", "Of these, the runs added for the analysis of the shells (methods run: r²SCAN) used 27 vCPU-minutes.", "Of these, the runs added for the analysis of the band edges (methods run: r²SCAN) used 21 vCPU-minutes.", "A calculation may also rest on runs that weren't added for it."]}}